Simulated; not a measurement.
{"material": "amorphous SiO₂/largely crystalline HfO₂ with an oxide layer of 75% Pm and 25% Sn", "family": "dipole layers between amorphous silica and largely crystalline hafnia", "design": {"dopant": "Sn", "codopant": "Pm", "share": 75}, "added_cations_1e14_per_cm2": {"Pm": 5.44, "Sn": 1.81}, "method": "Learned potentials made this structure. NEP89 quenched the two films, and PET-MAD relaxed them, and then, with every mass set to 25 u, melted the middle of the stack at 5000 K, held it at 3200 K for 4.5 ps, cooled it to 1400 K in 9 ps and then to 100 K, and relaxed it. r²SCAN in our DFT code at 500 eV (PAW, Γ point, dipole correction) then relaxed it for up to 12 steps, towards 0.12 eV/Å. Atoms tagged 0 stayed where the potentials put them, and those tagged 2 moved as one body. The undoped stacks' and crystalline oxides' values were calculated beforehand in our DFT code, with the same PAW files. A threshold shift is the vacuum step of a blank, which is the same stack with a layer of HfO₂, less this stack's. The learned potential is poor for open 4f shells, so it melted La in place of Pm, and only the DFT relaxation tells the two apart. There Pm is trivalent, with its 4f electrons held in the core, so their levels are left out of the gap.", "check_against_measurements": "This method missed its check: for six elements, differences between mean shifts were 0.32 V off, where 0.25 was allowed and predicting no change gives 0.44. That supports a large change's direction, and not its size. The other quantities are unchecked. No measured shift was compared for Pm. No measured shift was compared for Sn.", "limits": "There is no silicon channel, gate metal or fixed charge, and the layer was put at the interface by hand. The potentials have no explicit long-range electrostatics. PET-MAD's energies favour large dipoles more than r²SCAN's do, so it probably exaggerates differences between layers. The slab's free faces can set its gap. The melt's height is fixed by an assumed volume for each oxide, which the added thickness mostly repeats.", "note": "This is one small glass. Its step scatters from glass to glass by 0.6 to 1.2 V, depending on the layer, so only the mean of many is a prediction. A state's shares are as our DFT code divides it among the atoms, and another division would give other shares.", "caution": "Some of these results are doubtful; see the notes after them.", "zero_of_the_shifts": "The blank only adds HfO₂ to HfO₂, which should shift nothing, yet its vacuum step lies 0.26 ± 0.05 V from that of the stack with no layer, for an unknown cause. So the zero of these shifts is unsure by about that much, and those from the blank were mostly more negative than the measured ones.", "threshold_shift_of_all_cells_V": {"mean": -0.425, "standard_error": 0.08, "cells": 123, "mean_from_the_stack_with_no_layer": -0.168}, "r2SCAN": {"vacuum_step_hafnia_less_silica_eV": -1.673, "slab_gap_eV": 3.641, "highest_filled_state_shares": {"O": 0.96, "Si": 0.02, "Hf": 0.01, "Pm": 0.01, "Sn": 0.0}, "lowest_empty_state_shares": {"O": 0.59, "Si": 0.02, "Hf": 0.04, "Pm": 0.04, "Sn": 0.31}, "threshold_shift_V": 0.211, "largest_force_left_eV_per_angstrom": 0.335, "dopants": {"Pm": {"effective_coordination_number": 5.33, "oxygen_bond_angstrom": 2.37, "share_of_its_oxygens_on_Si": 0.6, "share_of_its_oxygens_on_Hf": 0.52}, "Sn": {"effective_coordination_number": 4.7, "oxygen_bond_angstrom": 2.01, "share_of_its_oxygens_on_Si": 0.1, "share_of_its_oxygens_on_Hf": 0.7}}, "Si_O_Si_bridges": 40, "oxygens_on_one_Si": 16, "O_O_bonds": 0}, "structure_from_the_learned_potentials": {"cell_angstrom": [10.5, 10.5, 29.0], "elements": "O Si O O O O O O O O O O O Si Si Si O O Si Si O O O O Si Si O Si Si O Si O Si O O O O Si O Si Si O O O Si O O O O O Si O O O O O O O Si O Si O Si O O Si Si Si Si O O O Hf O O Hf Hf O O O O O O O O O O O O Hf O O O Hf O Hf O O O O O O Hf O Hf O O Hf Hf Hf O O Hf O O O Hf Hf O O O O Hf O Hf Hf O Hf O Hf O Hf O O Hf Hf O O O Hf O O O Hf Pm O O O O O O O O Pm Pm Pm Sn O Pm O Sn O O Pm O", "tags": "011001110001000011001101111100011001001110000010100101100001111000110011111211222221112122211112112122211122112122221122112121221122211222111212111111111111111111111", "positions_angstrom": [[9.02, 7.674, 5.994], [6.269, 6.21, 15.669], [3.145, 6.464, 10.552], [6.569, 7.898, 8.604], [5.704, 0.952, 7.646], [3.295, 9.198, 12.512], [5.801, 8.612, 12.184], [2.647, 1.953, 9.169], [7.184, 9.766, 6.057], [5.627, 4.313, 5.428], [6.888, 3.154, 7.313], [1.268, 3.16, 11.049], [9.786, 10.264, 5.954], [10.114, 6.482, 6.332], [3.222, 9.884, 6.274], [6.782, 3.162, 5.685], [7.272, 4.964, 15.888], [0.03, 8.021, 12.432], [4.653, 4.762, 6.694], [9.652, 3.538, 5.969], [5.69, 5.872, 10.31], [0.605, 6.437, 10.435], [3.261, 10.345, 7.826], [5.704, 2.428, 9.744], [10.162, 3.072, 13.808], [1.908, 6.134, 9.563], [2.101, 10.169, 10.331], [9.862, 6.989, 11.307], [9.175, 4.836, 8.591], [6.327, 1.685, 5.194], [5.993, 0.391, 6.122], [7.476, 9.729, 10.446], [2.827, 0.069, 11.806], [0.166, 2.249, 5.827], [3.303, 5.57, 6.27], [8.984, 5.959, 12.114], [5.41, 5.811, 7.66], [2.508, 6.942, 6.686], [3.907, 1.264, 11.495], [5.367, 2.023, 11.33], [7.903, 8.648, 9.334], [2.224, 7.022, 8.279], [3.272, 8.268, 6.194], [9.987, 6.098, 7.924], [8.67, 9.215, 6.485], [1.891, 0.118, 5.653], [4.688, 5.839, 15.926], [4.352, 3.371, 7.531], [6.322, 0.849, 11.914], [10.084, 5.055, 5.522], [0.534, 0.724, 6.357], [9.602, 4.146, 9.968], [1.067, 7.062, 5.975], [1.701, 0.675, 12.793], [5.698, 3.268, 12.302], [8.748, 9.251, 8.106], [8.274, 3.358, 5.113], [9.363, 3.619, 7.552], [5.638, 2.512, 8.119], [3.732, 3.956, 10.722], [6.818, 9.817, 11.953], [3.417, 2.59, 15.946], [10.176, 2.898, 10.825], [4.597, 10.316, 5.554], [0.81, 0.624, 7.986], [6.348, 6.304, 8.86], [2.424, 3.336, 9.944], [4.295, 5.459, 11.061], [2.168, 0.381, 8.876], [7.698, 5.417, 8.855], [4.446, 5.747, 12.647], [1.938, 4.594, 9.018], [9.319, 4.835, 16.341], [1.718, 8.961, 18.039], [7.186, 8.909, 20.242], [1.974, 0.847, 23.454], [1.996, 10.247, 19.543], [8.938, 8.783, 18.314], [3.723, 7.246, 23.886], [3.723, 10.053, 23.827], [7.222, 10.054, 23.834], [7.225, 1.996, 23.885], [3.724, 4.803, 23.832], [9.505, 3.13, 12.299], [7.27, 3.639, 20.259], [3.73, 4.104, 20.194], [8.964, 4.85, 21.878], [2.014, 3.651, 18.311], [8.973, 7.571, 22.071], [8.973, 0.849, 23.457], [5.472, 10.098, 21.873], [0.137, 6.182, 20.11], [9.155, 6.216, 18.036], [5.394, 10.144, 19.774], [0.294, 0.865, 19.889], [1.974, 6.098, 23.459], [7.328, 6.152, 19.987], [2.02, 6.422, 18.409], [8.963, 10.098, 21.872], [1.789, 1.165, 17.791], [7.222, 4.805, 23.84], [5.473, 4.849, 21.877], [5.475, 0.848, 23.458], [5.696, 9.1, 18.105], [5.619, 4.798, 19.754], [3.671, 9.016, 20.197], [3.724, 1.994, 23.884], [0.225, 3.434, 22.359], [0.242, 7.58, 18.632], [1.844, 4.986, 19.776], [1.971, 4.845, 21.876], [6.608, 1.137, 16.572], [3.726, 8.683, 22.356], [1.975, 2.319, 22.067], [5.474, 7.57, 22.073], [1.971, 10.094, 21.871], [4.447, 7.839, 13.439], [8.93, 4.971, 19.769], [0.222, 10.053, 23.824], [0.225, 7.246, 23.884], [0.582, 9.449, 14.901], [7.064, 0.876, 19.627], [0.224, 8.682, 22.354], [5.265, 6.438, 18.667], [7.224, 3.439, 22.361], [8.988, 10.3, 19.686], [7.225, 7.247, 23.887], [3.725, 3.434, 22.358], [0.162, 3.64, 20.083], [3.555, 2.502, 17.902], [0.226, 1.994, 23.883], [8.972, 6.1, 23.462], [5.476, 2.321, 22.073], [0.248, 8.882, 20.196], [7.162, 7.606, 18.601], [5.475, 6.099, 23.462], [8.974, 2.322, 22.07], [0.223, 4.804, 23.83], [4.721, 8.842, 15.147], [0.199, 2.377, 18.361], [3.887, 0.922, 19.21], [1.974, 7.568, 22.069], [1.226, 3.475, 13.983], [7.223, 8.688, 22.359], [7.32, 4.804, 12.957], [9.99, 1.516, 14.249], [0.086, 3.272, 16.549], [10.447, 6.362, 15.596], [8.638, 3.708, 18.111], [5.486, 3.296, 18.276], [9.091, 4.077, 14.474], [8.92, 7.733, 10.208], [9.878, 1.384, 10.469], [3.22, 4.485, 14.455], [6.842, 9.719, 15.558], [3.799, 7.691, 17.327], [0.752, 7.62, 14.315], [6.874, 7.449, 16.561], [1.533, 1.022, 15.228], [6.345, 6.731, 14.128], [7.247, 2.194, 18.104], [2.591, 6.893, 14.281], [7.876, 9.81, 13.201], [9.974, 0.027, 12.315], [9.079, 1.135, 18.085]]}, "structure_after_r2SCAN": {"cell_angstrom": [10.5, 10.5, 29.0], "elements": "O Si O O O O O O O O O O O Si Si Si O O Si Si O O O O Si Si O Si Si O Si O Si O O O O Si O Si Si O O O Si O O O O O Si O O O O O O O Si O Si O Si O O Si Si Si Si O O O Hf O O Hf Hf O O O O O O O O O O O O Hf O O O Hf O Hf O O O O O O Hf O Hf O O Hf Hf Hf O O Hf O O O Hf Hf O O O O Hf O Hf Hf O Hf O Hf O Hf O O Hf Hf O O O Hf O O O Hf Pm O O O O O O O O Pm Pm Pm Sn O Pm O Sn O O Pm O", "tags": "011001110001000011001101111100011001001110000010100101100001111000110011111211222221112122211112112122211122112122221122112121221122211222111212111111111111111111111", "positions_angstrom": [[9.02, 7.674, 5.994], [6.259, 6.559, 15.229], [3.171, 6.458, 10.524], [6.569, 7.898, 8.604], [5.704, 0.952, 7.646], [3.09, 9.372, 12.63], [5.545, 8.93, 12.004], [2.631, 1.955, 9.191], [7.184, 9.766, 6.057], [5.627, 4.313, 5.428], [6.888, 3.154, 7.313], [1.238, 3.211, 11.02], [9.786, 10.264, 5.954], [10.114, 6.482, 6.332], [3.222, 9.884, 6.274], [6.782, 3.162, 5.685], [7.169, 5.231, 15.281], [-0.081, 8.294, 12.279], [4.653, 4.762, 6.694], [9.652, 3.538, 5.969], [5.71, 5.877, 10.328], [0.629, 6.517, 10.452], [3.261, 10.345, 7.826], [5.707, 2.487, 9.728], [10.217, 3.214, 13.764], [1.905, 6.153, 9.565], [2.185, 10.131, 10.291], [9.857, 7.088, 11.272], [9.175, 4.836, 8.591], [6.327, 1.685, 5.194], [5.993, 0.391, 6.122], [7.532, 9.726, 10.47], [2.783, 0.179, 11.736], [0.166, 2.249, 5.827], [3.303, 5.57, 6.27], [9.119, 6.04, 12.192], [5.41, 5.811, 7.66], [2.508, 6.942, 6.686], [3.973, 1.295, 11.533], [5.398, 2.137, 11.317], [7.892, 8.65, 9.326], [2.224, 7.022, 8.279], [3.272, 8.268, 6.194], [9.987, 6.098, 7.924], [8.67, 9.215, 6.485], [1.891, 0.118, 5.653], [4.673, 6.259, 15.527], [4.352, 3.371, 7.531], [6.448, 1.021, 11.832], [10.084, 5.055, 5.522], [0.534, 0.724, 6.357], [9.568, 4.128, 9.974], [1.067, 7.062, 5.975], [1.593, 0.902, 12.538], [5.728, 3.418, 12.242], [8.748, 9.251, 8.106], [8.274, 3.358, 5.113], [9.363, 3.619, 7.552], [5.638, 2.512, 8.119], [3.722, 3.948, 10.697], [6.761, 9.947, 11.903], [3.565, 2.711, 15.417], [10.166, 2.865, 10.8], [4.597, 10.316, 5.554], [0.81, 0.624, 7.986], [6.348, 6.304, 8.86], [2.398, 3.357, 9.923], [4.305, 5.439, 11.043], [2.168, 0.381, 8.876], [7.698, 5.417, 8.855], [4.375, 5.78, 12.624], [1.918, 4.616, 9.004], [9.174, 5.296, 16.075], [1.843, 9.139, 17.583], [7.269, 9.13, 19.826], [2.049, 1.074, 23.025], [2.087, 10.377, 19.123], [8.998, 9.175, 17.856], [3.798, 7.473, 23.457], [3.798, 10.28, 23.397], [7.296, 10.282, 23.405], [7.3, 2.223, 23.456], [3.798, 5.031, 23.402], [9.504, 3.042, 12.295], [7.325, 3.808, 19.836], [3.805, 4.512, 19.867], [9.038, 5.077, 21.449], [2.322, 3.706, 17.969], [9.047, 7.798, 21.641], [9.047, 1.076, 23.027], [5.547, 10.325, 21.444], [0.21, 6.385, 19.563], [9.013, 6.634, 17.768], [5.495, 10.366, 19.35], [0.436, 1.066, 19.435], [2.048, 6.325, 23.03], [7.378, 6.388, 19.709], [2.124, 6.596, 17.932], [9.037, 10.326, 21.443], [1.899, 1.31, 17.227], [7.296, 5.033, 23.411], [5.547, 5.077, 21.448], [5.549, 1.076, 23.029], [5.778, 9.312, 17.685], [5.675, 5.08, 19.353], [3.762, 9.175, 19.757], [3.798, 2.221, 23.455], [0.299, 3.662, 21.929], [0.302, 7.799, 18.096], [1.939, 5.176, 19.305], [2.046, 5.073, 21.447], [6.268, 1.432, 16.519], [3.8, 8.911, 21.926], [2.049, 2.546, 21.638], [5.548, 7.798, 21.644], [2.046, 10.322, 21.442], [4.369, 7.976, 13.318], [8.965, 5.222, 19.352], [0.296, 10.28, 23.395], [0.299, 7.473, 23.455], [0.547, 9.755, 14.59], [7.132, 1.099, 19.292], [0.299, 8.91, 21.925], [5.404, 6.703, 18.246], [7.298, 3.666, 21.932], [9.068, 10.593, 19.264], [7.3, 7.474, 23.458], [3.799, 3.662, 21.929], [0.242, 3.848, 19.646], [3.776, 2.522, 17.355], [0.3, 2.222, 23.454], [9.047, 6.327, 23.032], [5.55, 2.548, 21.643], [0.344, 9.08, 19.724], [7.262, 7.806, 18.246], [5.549, 6.326, 23.033], [9.048, 2.55, 21.641], [0.297, 5.031, 23.4], [4.657, 9.047, 15.0], [0.455, 2.578, 17.972], [3.935, 1.067, 18.81], [2.048, 7.796, 21.64], [1.28, 3.603, 13.905], [7.298, 8.915, 21.929], [7.349, 4.936, 12.86], [10.082, 1.723, 14.392], [0.042, 4.019, 16.671], [10.398, 6.958, 15.65], [8.159, 4.312, 17.619], [5.423, 3.588, 17.946], [9.195, 4.312, 14.326], [8.844, 7.635, 10.141], [9.884, 1.343, 10.478], [3.207, 4.729, 14.306], [6.662, 9.987, 15.458], [3.875, 7.927, 17.065], [0.736, 7.913, 14.128], [6.987, 7.688, 16.152], [1.76, 1.187, 14.792], [6.334, 7.051, 13.69], [7.233, 2.544, 17.867], [2.488, 7.043, 14.113], [7.733, 9.897, 13.228], [9.841, 0.218, 12.458], [9.11, 1.668, 17.823]]}, "notes_on_the_results": {"known_limit": "Where our DFT code holds a lanthanide's 4f shell in the core, it uses pslibrary's PAW files with an added f projector. That projector was set by agreement with VASP, so a repeat in VASP isn't wholly independent. "}, "run_times": ["melt and quench of 2 cells with the learned potential PET-MAD, 64 runs (165 atoms): 2,199 to 6,314 s each on 4 vCPUs (AMD EPYC, Intel Xeon).", "r²SCAN relaxation in our DFT code, 126 runs (165 atoms): 157 to 1,215 s each on 16 vCPUs (AMD EPYC, Intel Xeon).", "HSE06 single point in our DFT code, 4 runs (165 atoms): 413 to 1,012 s each on 16 vCPUs (AMD EPYC, Intel Xeon)."]}